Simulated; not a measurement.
{"formula": "Li7Mn5O12", "space_group": "P-1", "property": "magnetic ground state among collinear orders", "method": {"name": "r²SCAN+U (U = 1.7 eV on Mn)", "program": "dft", "known_error": "On oxides and halides with a U in our tests, it told rightly whether a magnet has a net moment or is an antiferromagnet in 158 of 184, missed measured ordered moments by 0.3 μB on average, and gave an order to 10 of 11 that really have none. Its competing phases and elements may have used any of our builds. Put on one zero, their energies agreed within 0.13 meV per atom in nine of ten, but about one magnetic run in fifty ended in another state."}, "notes": ["The moments are spins alone, and a site's is that within a sphere whose radius is about 0.4 of its atom's shortest bond.", "A label such as Mn1 counts that element's sites, in the structure's order.", "In our tests on oxides, the gap in r²SCAN with a U missed measured ones by 0.5 eV on average, and was about as often too wide as too narrow."], "caution": "Some of these results are doubtful; see the notes after them.", "values": {"magnetic_order": "antiferromagnetic", "kind_of_order_is_decided_in_this_method": true, "net_moment_μB_per_formula_unit": 0.0, "site_moments_μB": {"Mn1": [3.29, -3.29], "Mn2": [3.29, -3.29], "Mn3": [2.64, -2.64], "O2": [0.06, -0.06], "O3": [0.06, -0.06], "O6": [0.06, -0.06]}, "list_of_orders": [{"order": "the ground state's order (spins opposed in all of the Mn2–Mn2 pairs at 2.83 Å, none of the Mn3–Mn3 pairs at 2.86 Å, all of the Mn2–Mn3 pairs at 5.01 Å, none at 5.03 Å and all at 5.16 Å)", "energy_meV_per_magnetic_atom": -36}, {"order": "spins opposed in all of the Mn2–Mn2 pairs at 2.83 Å, none of the Mn3–Mn3 pairs at 2.86 Å, all of the Mn2–Mn3 pairs at 5.01 Å, none at 5.03 Å and none at 5.16 Å", "energy_meV_per_magnetic_atom": -36}, {"order": "spins opposed in all of the Mn2–Mn2 pairs at 2.83 Å, none of the Mn3–Mn3 pairs at 2.86 Å, none of the Mn2–Mn3 pairs at 5.01 Å, all at 5.03 Å and all at 5.16 Å", "energy_meV_per_magnetic_atom": -36}, {"order": "parallel spins", "energy_meV_per_magnetic_atom": 0}]}, "structure": {"cell": {"a": 4.954, "b": 4.97, "c": 9.758, "alpha": 86.93, "beta": 78.64, "gamma": 62.46}, "sites": [["Li", "1a", 0, 0, 0], ["Li", "2i", 0.0862, 0.3229, 0.7533], ["Li", "2i", 0.2409, 0.0029, 0.2468], ["Li", "2i", 0.4182, 0.6639, 0.7575], ["Mn", "1f", 0.5, 0, 0.5], ["Mn", "2i", 0.1669, 0.6661, 0.501], ["Mn", "2i", 0.3319, 0.3322, 0.0001], ["O", "2i", 0.0519, 0.628, 0.8908], ["O", "2i", 0.1555, 0.9712, 0.6212], ["O", "2i", 0.177, 0.3622, 0.3816], ["O", "2i", 0.3166, 0.6452, 0.1115], ["O", "2i", 0.4076, 0.9859, 0.8914], ["O", "2i", 0.4904, 0.3034, 0.618]], "relaxed_in": "r²SCAN+U (U = 1.7 eV on Mn)", "starting_structure": "a calculated one from the Materials Project"}, "ground_state": {"method": "r²SCAN+U", "program": "dft", "energy_above_hull_meV_per_atom": 23}, "notes_on_the_results": {"notes": ["By their coarse meshes of k-points, the list's energies can be several meV off.", "Spins are opposed in all of the Mn1–Mn2 pairs at 2.83 Å and in all of the Mn2–Mn2 pairs at 2.83 Å.", "This is the lowest state found from 38 collinear starts. The list's distances and energies, per Mn, are from rougher runs with fewer k-points, on the structure relaxed from parallel spins. With the two compared states relaxed and with the full k-points, this state lies 37 meV per Mn below parallel spins. The list leaves out further states, from −36 up.", "The electrons with a U may settle in several states, and this is the lowest that a search found in this cell."]}}